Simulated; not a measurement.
{"formula": "Ba2SnS4", "space_group": "P2_1/c", "property": "lattice thermal conductivity", "of": {"temperature_K": 300}, "method": {"name": "the phonons' Boltzmann equation with three-phonon, four-phonon and isotope scattering, and wave-like tunnelling between branches, on forces from r²SCAN+rVV10", "program": "The DFT code, phono3py 4.13 and FourPhonon 1.3, with our own scripts for the force constants", "known_error": "In our test of r²SCAN near 300 K on 7 crystals with such strongly damped phonons, it was typically a factor of 1.4 from the measured value, and mostly too low."}, "notes": ["The crystal is taken as perfectly ordered, and any mixing of its elements on one kind of site, as in a solid solution, would usually lower the conductivity, and greatly if their masses differ widely.", "The conductivity is a mean over directions, for the perfect lattice as it is at 0 K, whether or not that survives to this temperature.", "The force constants were fitted to the forces in 70 randomly displaced supercells, with Born charges found by perturbation theory with r²SCAN.", "The strongest bonds set the cubic forces' share, which says little of a loosely held atom.", "The carriers' medians are weighted by the heat that each mode carries, and that of the free path needn't be the product of the other two. These medians follow whichever modes still carry the heat, so more scattering can raise them.", "Branches are counted from the lowest at each wavevector.", "The phonons' mesh has 175 wavevectors, and a listed mode's share of the heat is that of all its equivalent wavevectors together. The modes nearest Γ also stand for the longer waves that the mesh misses, so their shares, and those of the lowest frequencies, depend on the mesh.", "Tunnelling between branches is in the conductivity, and is left out of the shares of the heat and of the medians.", "The grains' walls are taken to scatter every phonon. The values by axis within one grain have the bulk crystal's tunnelling.", "An element's sites are numbered in the order in which the structure lists them.", "Wavevectors q are in the reciprocal axes of the conventional cell.", "The values leave out spin–orbit coupling.", "The remaining notes are on the crystal's structure and ground state.", "The gap in r²SCAN+rVV10 is typically 20 to 30% too narrow, by our tests."], "caution": "Some of these results are doubtful; see the notes after them.", "values": {"conductivity_W_per_m_K": 0.56, "conductivity_by_axis_W_per_m_K": {"a": 0.55, "b": 0.54, "c": 0.6}, "principal_conductivities_W_per_m_K": [0.54, 0.54, 0.6], "isotopically_pure_conductivity_W_per_m_K": 0.56, "conductivity_in_100_nm_grains_W_per_m_K": 0.51, "conductivity_by_axis_within_one_100_nm_grain_W_per_m_K": {"a": 0.51, "b": 0.48, "c": 0.53}, "frequency_below_which_heat_is_carried_in_100_nm_grains_cm-1": {"50%": 30, "90%": 120}, "percent_of_heat_by_the_lowest_three_branches_in_100_nm_grains": 60, "lattice_thermal_diffusivity_mm2_per_s": 0.41, "isochoric_heat_capacity_MJ_per_m3_K": 1.35, "heat_carriers": {"median_free_path_nm": 9.4, "median_speed_km_per_s": 1.7, "median_lifetime_ps": 4.6, "percent_of_heat_capacity_that_carries_half_the_heat": 0.58}, "frequency_below_which_heat_is_carried_cm-1": {"50%": 27, "90%": 105}, "percent_of_heat_by_frequency_cm-1": {"0 to 25": 44, "25 to 50": 32, "50 to 75": 9, "75 to 100": 5, "100 to 125": 2, "125 to 150": 1, "150 to 175": 0, "175 to 200": 2, "200 to 225": 1, "over 225": 4}, "percent_of_heat_by_branch": {"1": 25, "2": 23, "3": 17, "4": 4, "5": 3, "6": 2, "7 to 84": 25}, "modes_that_carry_the_most_heat": [{"branch": 3, "at": "q = (0, 0, 1/5)", "equivalent_wavevectors": 2, "frequency_cm-1": 24, "speed_km_per_s": 3.9, "lifetime_ps": 12, "percent_of_heat": 4.7}, {"branch": 1, "at": "q = (0, 1/7, 0)", "equivalent_wavevectors": 2, "frequency_cm-1": 12, "speed_km_per_s": 2.0, "lifetime_ps": 29, "percent_of_heat": 3.0}, {"branch": 2, "at": "q = (0, 1/7, 1/5)", "equivalent_wavevectors": 4, "frequency_cm-1": 16, "speed_km_per_s": 2.1, "lifetime_ps": 14, "percent_of_heat": 2.9}, {"branch": 1, "at": "q = (0, 0, 1/5)", "equivalent_wavevectors": 2, "frequency_cm-1": 9, "speed_km_per_s": 1.8, "lifetime_ps": 30, "percent_of_heat": 2.7}, {"branch": 3, "at": "q = (0, 1/7, 0)", "equivalent_wavevectors": 2, "frequency_cm-1": 19, "speed_km_per_s": 3.2, "lifetime_ps": 11, "percent_of_heat": 2.7}, {"branch": 2, "at": "q = (0, 0, 1/5)", "equivalent_wavevectors": 2, "frequency_cm-1": 13, "speed_km_per_s": 2.0, "lifetime_ps": 24, "percent_of_heat": 2.6}, {"branch": 3, "at": "q = (1/5, 0, 0)", "equivalent_wavevectors": 2, "frequency_cm-1": 26, "speed_km_per_s": 2.9, "lifetime_ps": 8.6, "percent_of_heat": 2.5}, {"branch": 2, "at": "q = (0, 1/7, 0)", "equivalent_wavevectors": 2, "frequency_cm-1": 14, "speed_km_per_s": 2.4, "lifetime_ps": 18, "percent_of_heat": 2.4}], "heat_capacity_weighted_anharmonic_linewidth_percent_of_frequency": 4.8, "cubic_forces_at_classical_thermal_displacements_percent_of_harmonic": 19, "four_phonon_percent_of_heat_carrying_phonons_scattering": 14, "tunnelling_percent_of_conductivity": 36}, "structure": {"cell": {"a": 8.543, "b": 8.488, "c": 11.998, "beta": 112.59}, "sites": [["Ba", "4e", 0.0434, 0.2018, 0.3519], ["Ba", "4e", 0.4289, 0.1264, 0.1653], ["Sn", "4e", 0.2991, 0.6871, 0.9901], ["S", "4e", 0.0885, 0.6142, 0.4422], ["S", "4e", 0.2425, 0.0167, 0.6089], ["S", "4e", 0.2711, 0.5979, 0.7944], ["S", "4e", 0.4291, 0.1931, 0.9026]], "relaxed_in": "r²SCAN+rVV10", "starting_structure": "a calculated one from the Materials Project"}, "ground_state": {"method": "r²SCAN+rVV10", "program": "dft", "energy_above_hull_meV_per_atom": 0, "magnetic_order": "none"}, "notes_on_the_results": {"notes": ["The direction of the lowest principal value lies along b.", "The conductivity would be 11% higher without four-phonon scattering, and unchanged in the relaxation-time approximation.", "Our own correction for the longest sound waves, which phono3py's mesh samples poorly, gives 11% of the conductivity.", "Tunnelling isn't calculated again for the mean values without four-phonon scattering, with one isotope of each element and in grains, but is held at 0.20 W/(m K).", "By the fitted force constants, the lowest optical mode at Γ is 32 cm⁻¹, with 78% of its kinetic energy on Ba (54% on Ba1 and 24% on Ba2) and 15% on S; and the lowest mode of the waves that double the cell, at q = (1/2, 1/2, 1/2), is 21 cm⁻¹, with 51% of its kinetic energy on Ba (27% on Ba1 and 24% on Ba2), 29% on S (17% on S1) and 19% on Sn. Under 40 cm⁻¹ the fit can be off by tens of cm⁻¹, and can hide a weak instability.", "At 300 K its phonons are strongly damped. Heat then also shifts their frequencies, which is left out, and can change the value by a third or more.", "A separate calculation of its harmonic spectrum, by frozen waves, found no imaginary mode at its own wavevectors."]}, "run_times": {"this_property": ["Drawing of randomly displaced supercells: 2 s on 4 vCPUs (AMD EPYC).", "r²SCAN+rVV10 single point, 74 runs: from 13 s (84 atoms, 2 k-points) to 1.8 min (140 atoms, 2×2×2 k-mesh) on 16 vCPUs (AMD EPYC), summing to 44 min.", "r²SCAN DFPT permittivity and Born charges with their ground state (28 atoms, 24 k-points, further k-points of its own for the field's response): 51 s on 16 vCPUs (AMD EPYC).", "phono3py and FourPhonon, phonon Boltzmann transport with three-phonon scattering and randomly sampled four-phonon processes, after a fit of force constants to given forces (28 atoms, 175 three-phonon q-points): 6.9 min on 16 vCPUs (AMD EPYC).", "Together these used 14 vCPU-hours."]}}